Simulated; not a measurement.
{"formula": "Rb2NpO3", "space_group": "Cmc2_1", "property": "magnetic ground state among collinear orders", "method": {"name": "r²SCAN", "program": "dft", "known_error": "On compounds of Ce, Yb and the actinides in our tests, it told rightly whether a magnet has a net moment or is an antiferromagnet in 29 of 41, and gave moments to 30 of 43 that have no magnetic order."}, "notes": ["The moments are spins alone, and a site's is that within a sphere whose radius is about 0.4 of its atom's shortest bond.", "A label such as O1 counts that element's sites, in the structure's order.", "The values with spin–orbit coupling rest on a further run, with no atom moved and the spins started along c. All the others leave it out. A small change in an actinide's spin doesn't show that the coupling matters little.", "A partly filled 5f shell has several states in r²SCAN, and a calculation can end in one that is up to 0.1 eV per atom above the lowest, with another gap and another ranking of the magnetic orders.", "The moments on neptunium are the spins alone, without the orbital moment, which opposes the spin and is usually as large or larger. The real moments on neptunium, and their order, may be quite different, or they may vanish.", "r²SCAN puts the filled 5f levels of neptunium too high and the empty ones too low, so the real gap may be much wider than r²SCAN's, as it was by 1.5 to 2 eV in our tests of three dioxides."], "caution": "Some of these results are doubtful; see the notes after them.", "structure": {"cell": {"a": 11.124, "b": 7.278, "c": 6.413}, "sites": [["Rb", "8b", 0.1621, 0.1356, 0], ["Np", "4a", 0, 0.409, 0.4573], ["O", "4a", 0, 0.1397, 0.3746], ["O", "8b", 0.1248, 0.4771, 0.7209]], "relaxed_in": "r²SCAN", "starting_structure": "a calculated one from the Alexandria database"}, "values": {"magnetic_order": "ferromagnetic", "kind_of_order_is_decided_in_this_method": false, "net_moment_μB_per_formula_unit": 3.0, "magnetisation_T": 0.27, "site_moments_μB": {"Np": 2.3, "O1": -0.06, "O2": -0.05}, "with_spin_orbit": {"sizes_of_spin_moments_μB": {"Np": 2.18}, "net_spin_moment_μB_per_formula_unit": 2.88}, "without_it_on_the_same_k_points": {"sizes_of_spin_moments_μB": {"Np": 2.3}, "net_spin_moment_μB_per_formula_unit": 3.0}, "list_of_orders_from_another_structure_or_filling": [{"order": "spins opposed in none of the Np–Np pairs at 3.49 Å and half at 6.65 Å", "energy_meV_per_magnetic_atom": -56}, {"order": "spins opposed in half of the Np–Np pairs at 3.49 Å and half at 6.65 Å", "energy_meV_per_magnetic_atom": -53}, {"order": "spins opposed in half of the Np–Np pairs at 3.49 Å and none at 6.65 Å", "energy_meV_per_magnetic_atom": -45}, {"order": "spins opposed in half of the Np–Np pairs at 3.49 Å and all at 6.65 Å", "energy_meV_per_magnetic_atom": -42}, {"order": "spins opposed in all of the Np–Np pairs at 3.49 Å and none at 6.65 Å", "energy_meV_per_magnetic_atom": -19.2}, {"order": "parallel spins", "energy_meV_per_magnetic_atom": 0}]}, "ground_state": {"method": "r²SCAN", "program": "dft", "energy_above_hull_meV_per_atom": 10}, "notes_on_the_results": {"notes": ["By their coarse meshes of k-points, the list's energies can be several meV off.", "The magnetic order is undecided, since the lowest states are too close to rank with confidence. One of them has opposed spins and no net moment, and the values are for another.", "No state is clearly lower than this one, of those found from ten collinear starts. The list's distances and energies, per Np, are from rougher runs with fewer k-points, on the structure to which parallel spins first relaxed. With the two compared states relaxed and with the full k-points, the best other state lies 0.1 meV per Np lower. That is so slight that parallel spins are shown by convention. The list leaves out further states, from −19.1 up.", "Parallel spins gain 70 meV per Np by a distortion that changes the crystal's symmetry, to which an opposed order led, and the comparison allows for that. Much of that gain may come from another filling of the f orbitals, and not from the atoms' moves.", "A distortion to a lower symmetry strains the crystal by up to 0.6% and shifts atoms by up to 0.04 Å, which is averaged out in the structure that is given.", "The list is from before parallel spins gained 70 meV per Np, so its differences hold much of that gain, and aren't couplings of the spins."]}}